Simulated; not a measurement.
{"formula": "C15H11NO2", "space_group": "P2_1", "property": "refractive index and optical absorption", "method": {"name": "r²SCAN+rVV10 by independent particles, moved to HSE06's gap, without excitons, local fields, phonons or spin–orbit coupling", "program": "dft", "known_error": "In our tests on three crystals of molecules or rare-gas atoms the refractive index was 6 to 9% too high, partly because their relaxed cells are denser than the measured ones."}, "notes": ["Local fields, which are strong in a molecule or a molecular ion, would lower the index most along its bonds, and can halve the birefringence, though they hardly changed a carbonate's.", "The onsets rest on HSE06's gap, which is too narrow in such crystals, and leave out excitons, which lower a real edge and so take back much of that error, or reverse it. In our two tests, that gap lay 0.3 and 0.4 eV above the measured edge of absorption.", "Coordinates of k are in the reciprocal axes of the conventional cell."], "caution": "The crystal's structure or ground state is in some doubt; see the notes after the results.", "values": {"refractive_index_at_long_wavelengths": 1.83, "electronic_permittivity": 3.35, "refractive_index_at_589_nm": 1.91, "refractive_index_at_589_nm_by_polarisation": {"perpendicular to the ab plane": 1.83, "along b": 1.9, "along a": 1.99}, "birefringence_at_long_wavelengths": 0.132, "birefringence_at_589_nm": 0.156, "abbe_number": 11, "onset_of_direct_absorption_at_1_per_μm_eV": 2.83, "onset_above_band_gap_eV": 0.09, "onset_of_direct_absorption_at_10_per_μm_eV": 3.01, "direct_absorption_at_589_nm_per_μm": 0, "efficiency_of_an_ideal_solar_cell_0.5_μm_thick_by_direct_absorption_percent": 6.0}, "structure": {"cell": {"a": 6.464, "b": 4.823, "c": 17.739, "beta": 97.37}, "sites": [["C", "2a", 0.033, 0.0023, 0.0896], ["C", "2a", 0.0404, 0.678, 0.3814], ["C", "2a", 0.0683, 0.1366, 0.8336], ["C", "2a", 0.0842, 0.821, 0.1507], ["C", "2a", 0.0921, 0.8803, 0.4363], ["C", "2a", 0.1292, 0.3703, 0.2758], ["C", "2a", 0.1617, 0.5, 0.9547], ["C", "2a", 0.185, 0.5945, 0.334], ["C", "2a", 0.2408, 0.7914, 0.7797], ["C", "2a", 0.2656, 0.1339, 0.8777], ["C", "2a", 0.2892, 1.002, 0.4444], ["C", "2a", 0.314, 0.3142, 0.9382], ["C", "2a", 0.3811, 0.7189, 0.3419], ["C", "2a", 0.3881, 0.9206, 0.8469], ["C", "2a", 0.4333, 0.9224, 0.3966], ["H", "2a", -0.0213, 0.9443, 0.4729], ["H", "2a", 0.1136, 0.0838, 0.6248], ["H", "2a", 0.0938, 0.177, 0.3036], ["H", "2a", 0.1492, 0.1503, 0.0768], ["H", "2a", 0.1916, 0.6409, 1.0023], ["H", "2a", 0.2368, 0.8295, 0.1838], ["H", "2a", 0.2581, 0.331, 0.243], ["H", "2a", 0.3297, 0.1612, 0.4868], ["H", "2a", 0.4666, 0.3084, 0.9717], ["H", "2a", 0.415, 0.5216, 0.5992], ["H", "2a", 0.4936, 0.6599, 0.3043], ["O", "2a", 0.2823, 0.6023, 0.7392], ["O", "2a", 0.4332, 0.3469, 0.1346], ["N", "2a", 0.0569, 0.9349, 0.7764]], "relaxed_in": "r²SCAN+rVV10", "starting_structure": "a measured one from the Crystallography Open Database"}, "ground_state": {"method": "r²SCAN+rVV10", "program": "dft", "energy_above_hull_meV_per_atom": 210, "magnetic_order": "none"}, "notes_on_the_results": {"notes": ["Every transition is moved up by 0.81 eV, which makes the least direct gap 2.83 eV, as in HSE06. The band gap in HSE06 is 2.74 eV, and without phonons nothing is absorbed between the two.", "The transition across r²SCAN+rVV10's least direct gap, at the zone-boundary point k = (0.5, 0, −0.5), is weak: its Kane energy 2|p|²/m is 0.13 eV, as a mean over polarisations. The first transition at that point whose mean Kane energy is 1 eV or more lies 2.56 eV higher.", "Some polarisation reaches 1 per μm at 2.83 eV, and at 2.94 eV all of them do, a spread of 0.11 eV. The first polarisation lies at 19° from a and the last at 15° from c, 87° apart.", "Up to 10 eV, the mean ε₂, smoothed by 0.1 eV, has 5 peaks, of which the lowest in energy and the most prominent are 0.91 at 3.0 eV, 3.6 at 4.2 eV, 3.9 at 5.2 eV and 5.5 at 6.2 eV.", "Sunlight (AM1.5G) offers 3.6 mA/cm² above the band gap of 2.74 eV, of which a film 500 nm thick on a mirror, with no reflection at its front, absorbs 2.7 by direct transitions. With only the radiative loss of a perfect absorber with that gap, a film's efficiency would be 6.0%.", "The remaining notes are on the crystal's structure and ground state.", "Its volume ends 5% smaller than in the measured structure from which it began. The calculation leaves out thermal and zero-point expansion.", "In our tests on crystals of molecules, so narrow a gap in r²SCAN+rVV10 was typically 25 to 40% narrower than HSE06's, which may itself be too narrow."]}, "run_times": {"this_property": ["HSE06 single point with band energies (58 atoms, 18 k-points, bands at 7 k-points): 40 s on 16 vCPUs (AMD EPYC).", "r²SCAN+rVV10 single point with independent-particle optics (58 atoms, 36 k-points, 18-point k-mesh for the optics, 224 bands, k·p interpolation between the k-points): 29 s on 16 vCPUs (AMD EPYC).", "r²SCAN+rVV10 single point with independent-particle optics (58 atoms, 36 k-points, 1 k-point for the optics, 75 empty bands): 33 s on 16 vCPUs (AMD EPYC).", "Together these used 27 vCPU-minutes."]}}